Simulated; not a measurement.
{"material": "amorphous Sb₄₈Ge₅Se₄₇", "nominal_atomic_percent": {"Ge": 5.0, "Sb": 48.0, "Se": 47.0}, "how_its_cells_were_made": "A learned potential (a NEP) cooled 6 melts of about 100 atoms (starting temperature 1200 K) at 0.7 to 2.1 K/ps, under 0.3 GPa, and another, PET-MAD, annealed them. VASP, in r²SCAN+rVV10 without spin, then relaxed each glass's atoms and volume at 0 K. The melts were cooled under a load, which was chosen to bring six trial glasses near their measured densities. So fast a quench leaves more disorder than a real glass has, and the composition may really crystallise or unmix.", "cell": "Number 6 of 6. One cell's values scatter about the glass's.", "atoms_in_the_cell": {"Ge": 5, "Sb": 48, "Se": 47}, "structure": {"method": "A learned potential's quench, last relaxed in r²SCAN+rVV10 by our DFT code.", "cubic_cell_side_angstrom": 14.483, "positions_angstrom": {"Ge": [[4.54, 8.65, 3.85], [6.79, 6.57, 4.94], [14.23, 4.43, 1.53], [12.52, 7.43, 10.37], [13.0, 4.62, 7.96]], "Sb": [[10.34, 2.18, 1.6], [2.75, 3.66, 4.56], [0.71, 0.34, 11.6], [1.72, 4.14, 12.31], [7.71, 14.39, 13.23], [3.05, 1.69, 10.43], [9.69, 14.02, 0.76], [6.95, 11.62, 7.4], [10.71, 14.32, 10.19], [11.26, 6.6, 0.72], [13.43, 6.21, 4.44], [12.3, 13.15, 6.51], [8.0, 0.71, 6.99], [5.92, 3.4, 9.94], [12.64, 10.56, 9.0], [1.22, 13.55, 5.08], [0.21, 1.84, 2.34], [3.67, 14.25, 0.23], [14.17, 2.15, 8.07], [7.23, 13.52, 2.78], [6.15, 6.23, 11.13], [13.66, 9.87, 13.24], [1.27, 11.58, 7.2], [12.15, 11.01, 1.02], [14.04, 5.75, 13.66], [10.58, 8.62, 4.48], [4.7, 4.77, 7.66], [4.34, 12.24, 9.95], [8.64, 12.59, 11.11], [1.69, 10.4, 2.66], [11.09, 2.68, 5.21], [5.17, 1.83, 1.57], [8.54, 3.01, 8.78], [4.16, 7.21, 0.29], [8.25, 10.8, 2.49], [3.22, 14.36, 8.22], [8.97, 7.66, 2.18], [3.19, 12.85, 3.13], [1.5, 6.05, 9.42], [9.99, 4.71, 13.3], [5.2, 1.62, 7.08], [3.16, 10.96, 12.96], [9.18, 9.08, 10.79], [5.32, 9.1, 10.52], [6.04, 12.58, 0.3], [6.18, 2.54, 13.35], [12.38, 13.66, 14.31], [6.93, 7.08, 13.82]], "Se": [[13.5, 10.31, 6.53], [11.08, 8.38, 8.68], [2.0, 3.5, 8.36], [1.09, 5.92, 2.95], [8.61, 5.61, 3.79], [11.39, 1.14, 7.34], [11.02, 4.92, 6.67], [9.7, 10.5, 0.23], [7.96, 3.91, 0.34], [1.13, 1.94, 13.63], [0.26, 2.74, 4.78], [11.73, 12.6, 11.99], [6.93, 13.51, 9.29], [11.52, 8.09, 12.44], [4.49, 10.89, 7.64], [14.07, 13.24, 8.49], [0.11, 8.52, 10.23], [3.03, 3.43, 1.93], [11.99, 4.8, 2.58], [12.54, 5.08, 10.31], [2.57, 9.21, 5.0], [3.61, 7.15, 8.45], [13.39, 1.94, 10.57], [8.58, 2.25, 4.85], [10.51, 11.97, 7.97], [12.94, 8.51, 3.38], [4.16, 1.42, 4.69], [0.37, 7.98, 0.19], [12.31, 0.72, 2.72], [1.95, 11.34, 10.71], [4.79, 6.25, 3.66], [7.07, 5.7, 7.1], [10.13, 11.18, 4.19], [7.45, 9.36, 8.72], [9.4, 2.03, 11.07], [14.25, 12.04, 3.51], [1.11, 11.57, 14.41], [0.02, 6.34, 7.25], [11.7, 2.8, 13.95], [6.62, 8.98, 5.01], [8.67, 6.53, 10.48], [4.67, 9.6, 1.67], [4.46, 0.01, 12.13], [4.07, 4.71, 13.21], [6.97, 9.49, 12.67], [5.38, 12.33, 4.36], [3.25, 8.34, 12.55]]}}, "density": {"method": "The volume that VASP's r²SCAN+rVV10 gave after the learned potential's quench.", "known_error": "It was about 4% under the measured density in 32 chalcogenide glasses and films.", "g_per_cm3": 5.42}, "thermal_conductivity": {"method": "Calculated by the harmonic theory of Allen and Feldman, in r²SCAN+rVV10 without spin, by our plane-wave PAW DFT code. That relaxed the cell's atoms again at its volume, to 0.003 eV/Å, and found its force constants by perturbation theory, at 300 eV and Γ. They were interpolated to 4×4×4 wavevectors. The long-ranged forces of the Born charges are left out in this cell, where the filled and empty levels at that k-point, which may be a defect's, lie within 0.5 eV, and the levels there are smeared by 0.05 eV. A mode's diffusivity sums its couplings to the others by the heat flux, and we gave that sum's delta function a Gaussian's standard deviation of 0.33 meV, which is four spacings of the lower half of the modes. The modes have Bose–Einstein statistics, and the structure is frozen at every temperature. Anharmonicity, the long free paths of sound waves, any electrons' heat and a film's interfaces are left out.", "known_error": "It usually reads low, and it failed its check on changes. For about 35 chalcogenide glasses and films at room temperature, it gave a median of about 0.75 of the measured value, and 0.6 to 1.15 for eight in ten. Most bulk selenides read about 0.7, as did Ge₂Sb₂Te₅, the best-measured film, while one laboratory's films and two Te-rich glasses mostly read high. It followed the changes among bulk Ge–Ga–Se glasses, but among like tellurides it did worse than assuming none. Other temperatures are unchecked, and many such glasses soften or crystallise below 600 K.", "at_300_k_w_per_m_k": 0.165, "along_x_y_and_z_at_300_k_w_per_m_k": [0.177, 0.166, 0.152], "by_temperature_w_per_m_k": {"100 K": 0.151, "150 K": 0.159, "200 K": 0.162, "250 K": 0.164, "300 K": 0.165, "400 K": 0.166, "500 K": 0.166, "600 K": 0.166}}, "notes_on_the_results": {"remarks": ["1 of the 6 melts showed Bragg peaks at first, and ended amorphous only when cooled again, faster."]}, "run_times": ["r²SCAN+rVV10 relaxation, perturbation theory and Allen–Feldman sums in our DFT code (100 atoms): 979 s on 16 vCPUs (AMD EPYC)."]}